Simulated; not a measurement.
{"formula": "CeCo2Ge2", "space_group": "I4/mmm", "property": "surface energy and work function", "of": {"face": "(0 0 1)", "termination": "half a plane of Ce, with Ge at 1.31 Å beneath it as cut"}, "method": {"name": "r²SCAN on a slab", "program": "dft", "known_error": "In our r²SCAN tests on four faces of Fe and Ni, work functions were 0.25 to 1.0 eV too low, and Fe's mean surface energy matched measurement; other magnets' are untested."}, "notes": ["The slab was started in the crystal's magnetic order, and no other was tried at the face.", "Its f electrons can settle in other orbitals than the crystal's, which isn't checked directly. In our tests that moved a metal's surface energy by about 0.1 J/m², and made an oxide's far too high.", "The surface stress is rough: in our test on one face of a metal, it went from 0.8 to 1.9 N/m with the mesh and the thickness.", "The moments are sizes, for each element's outermost atoms, however deep those lie. Each is within a sphere whose radius is about 0.4 of its atom's shortest bond, so a change in that bond at the face changes the value by that alone.", "The cut leaves half of one plane on each side, and a face that ends in a whole plane can have very different values.", "The cut breaks 23.3 Ce–Co (3.18 Å), 23.3 Ce–Ge (3.21 Å) and 5.8 Ge–Ge (2.62 Å) bonds per nm², for the two new faces together.", "The slab is bare and stoichiometric. A learned potential (PET-OMat) chose its cut and starting positions, from which r²SCAN relaxed it. A reconstruction may have been missed, and no other thickness was tried.", "The remaining notes are on the crystal's structure and ground state.", "r²SCAN leaves the 4f electron of trivalent Ce at the Fermi level, which can make an insulator a metal. A partly filled 4f shell has several states in r²SCAN, and a calculation can end in one that is up to 0.1 eV per atom above the lowest.", "r²SCAN can give a metal moments that are too large, or that the real one lacks, and can choose the wrong order."], "caution": "Some of these results are doubtful; see the notes after them.", "structure": {"cell": {"a": 4.144, "c": 9.631}, "sites": [["Ce", "2a", 0, 0, 0], ["Co", "4d", 0, 0.5, 0.25], ["Ge", "4e", 0, 0, 0.364]], "relaxed_in": "r²SCAN", "starting_structure": "a calculated one from the Materials Project", "slab": {"atoms": 30, "thickness_A": 14.4, "surface_cell": {"a": 4.14, "b": 8.29, "gamma": 90.0}}}, "values": {"surface_energy_J_per_m2": 1.4, "work_function_eV": 2.51, "tensile_surface_stress_averaged_over_directions_N_per_m": 0.8, "outer_atoms_move_out_from_slab_middle_A": {"Ce": -0.37}, "moment_within_spheres_of_topmost_atoms_μB": {"Ce": 0.99, "Co": 1.06}, "their_moment_within_spheres_in_the_crystal_μB": {"Ce": 0.83, "Co": 1.05}}, "ground_state": {"method": "r²SCAN", "program": "dft", "energy_above_hull_meV_per_atom": 0, "magnetic_order": "ferrimagnetic"}, "notes_on_the_results": {"notes": ["Those differ slightly, which adds to the error of any difference between the runs, and can by itself fail a check.", "The final run, on a finer mesh than the relaxation's, leaves forces of up to 0.09 eV/Å, so the moves are rough.", "Another cut of this face gives 1.35 J/m², as the mean of its two sides.", "The remaining notes are on the crystal's structure and ground state.", "Learned potentials relaxed some other structures of this formula and put them higher, and DFT didn't calculate them, so one may still be lower."]}, "run_times": {"this_property": ["The learned potential PET-OMat, first guess at the structure, which DFT may not use (5 atoms): 8 s on 4 vCPUs (AMD EPYC).", "The learned potential PET-OMat, screening and relaxations of candidate slabs, 3 runs (at most 96 atoms): from 30 s (1 face) to 4.2 min (12 faces) on 16 vCPUs (AMD EPYC), summing to 5.3 min.", "r²SCAN relaxation in a fixed cell, 4 runs (spin-polarised, cell with vacuum): from 35 s (15 atoms, 81 k-points, 4 steps) to 4.1 min (25 atoms, 45 k-points, 13 steps) on 16 vCPUs (AMD EPYC), summing to 9.5 min.", "r²SCAN single point, 3 runs (spin-polarised): from 37 s (5 atoms, 3,528 k-points) to 3.0 min (30 atoms, 84 k-points, cell with vacuum) on 16 vCPUs (AMD EPYC), summing to 6.0 min.", "r²SCAN single point, 3 runs (spin-polarised): from 26 s (5 atoms, 14×14×14 k-mesh) to 2.6 min (10 atoms, 1,512 k-points) on 4 vCPUs, summing to 5.3 min.", "r²SCAN single point (10 atoms, 1,372 k-points, spin-polarised): 6 s on one H100 GPU.", "r²SCAN single point, 2 runs (15 atoms, 196 k-points, spin-polarised, cell with vacuum): 4.7 to 12 min each on 16 vCPUs (AMD EPYC).", "r²SCAN single point (30 atoms, 98 k-points, spin-polarised, cell with vacuum): 20 min on 32 vCPUs (AMD EPYC).", "r²SCAN relaxation in a fixed cell, with its SCF unconverged (30 atoms, 45 k-points, spin-polarised, cell with vacuum): 12 min on 16 vCPUs (AMD EPYC).", "r²SCAN relaxation in a fixed cell (30 atoms, 45 k-points, spin-polarised, cell with vacuum, 4 steps): 48 min on 32 vCPUs (AMD EPYC).", "Together these used 50 vCPU-hours and 6 s of an H100.", "These runs were for 5 cuts of its faces together."]}}